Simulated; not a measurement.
{"material": "amorphous Ho₀.₇Ta₀.₃O₁.₈ on GaN", "family": "amorphous insulators on GaN and silicon carbide", "design": {"channel": "GaN", "host": "Ho", "guest": "Ta", "share": 0.3, "nitrogen": 0}, "what": "one periodic stack of amorphous Ho₀.₇Ta₀.₃O₁.₈ and GaN(0001), with two interfaces", "formula": "Ga120Ho25Ta11H18N120O74", "method": "Quenched from the melt with the learned potential PET-MAD, and partly relaxed in r²SCAN (our DFT code) with the channel's inner planes held. The barriers use this stack's line-up, HSE06 edges for the channel, and dielectric-dependent PBE0 edges for the vibrating glass. The channel is two mirrored halves, whose backs are capped with hydrogen and face each other across a gap.", "check_against_measurements": {"summary": "Barriers for holes were compared with 18 photoemission values from three groups, mostly of simple oxides on GaN. A change of insulator within one group's values was 0.63 eV off, against 1.03 eV for predicting no change, but among the metal oxides alone it was hardly better than predicting no change. Barriers for electrons failed the same check (1.6 eV off, no better than no change), and oxynitrides, the interface's own dipole and the other properties are unchecked.", "properties": {"barrier for holes": {"bar": "missed, with an error in a change of 0.63 eV, where 0.5 was allowed and predicting no change gives 1.03", "least_change_taken_as_resolved": "0.65 eV"}}, "failed": {"barrier for electrons": "an error in a change of 1.63 eV, against a bar of 0.50 and 1.60 for predicting no change"}}, "known_limit": "Against 12 measured cases on GaN and SiC, ten of this method's conduction edges were within about 0.8 eV, as often high as low. MgO's was about 3 eV too low, and that of an oxide of Al and Ti 1.5 eV too high. So a change in the barrier for electrons between insulators was no better than predicting none. Where our DFT code holds a lanthanide's 4f shell in the core, it uses pslibrary's PAW files with an added f projector. That projector was set by agreement with VASP, so a repeat in VASP isn't wholly independent.", "caveats": ["The learned potential treated Ho as Y. DFT has Ho with its 4f shell in the core, so the edges leave out any 4f levels.", "By our own rule, a cell is partly crystallised if its cations' strongest Bragg peak is over half a perfect crystal's. Glassy ones have 0.15 to 0.4 of it, and some lie between.", "The hybrid's gaps of these glasses can miss those of real films by about 2 eV either way. Silica's is 9.9 eV against a measured 8.9 (Afanas'ev and Stesmans, 2000), and MgO's barriers on GaN are 2.3 eV for holes and 0.1 for electrons, against a measured 1.2 and 2.8 (Supardan and colleagues, 2019)."], "quench_ps": 13.8, "partly_crystallised": false, "strongest_bragg_peak_of_the_cations": 0.218, "barriers_ev": {"electrons": 1.874, "holes": 1.019}, "r2scan_gap_at_one_k_point_ev": 2.066, "largest_force_left_ev_angstrom": 0.194, "structure_from_learned_potential": {"lattice_angstrom": [[9.567, 5.524, 0.0], [-9.567, 5.524, 0.0], [0.0, 0.0, 45.901]], "sites_fractional": [["Ga", 0.9995, 0.4982, 0.6111], ["Ga", 0.1644, 0.8343, 0.609], ["Ga", 0.9968, 0.0009, 0.6139], ["Ga", 0.1682, 0.3292, 0.6127], ["Ga", 0.334, 0.6686, 0.6105], ["Ga", 0.3382, 0.1668, 0.6112], ["Ga", 0.5063, 0.4984, 0.6133], ["Ga", 0.6659, 0.8333, 0.6081], ["Ga", 0.498, 0.9971, 0.6118], ["Ga", 0.6671, 0.3338, 0.6106], ["Ga", 0.8346, 0.6651, 0.608], ["Ga", 0.8303, 0.1664, 0.6119], ["N", 0.1646, 0.6655, 0.5973], ["N", 0.3335, 0.9978, 0.597], ["N", 0.1672, 0.1632, 0.5981], ["N", 0.3367, 0.4998, 0.5991], ["N", 0.4986, 0.8336, 0.5962], ["N", 0.5017, 0.3331, 0.5967], ["N", 0.6676, 0.6662, 0.5966], ["N", 0.8338, 0.0027, 0.5975], ["N", 0.6632, 0.1638, 0.5976], ["N", 0.8349, 0.4977, 0.5962], ["N", 0.9993, 0.8373, 0.597], ["N", 0.001, 0.3318, 0.5982], ["Ga", 0.1662, 0.6661, 0.5545], ["Ga", 0.3341, 0.0004, 0.5545], ["Ga", 0.1665, 0.1659, 0.5555], ["Ga", 0.3342, 0.4995, 0.5557], ["Ga", 0.4994, 0.8338, 0.5541], ["Ga", 0.5002, 0.3335, 0.5547], ["Ga", 0.6659, 0.6657, 0.5543], ["Ga", 0.8345, 0.0011, 0.5549], ["Ga", 0.6661, 0.166, 0.555], ["Ga", 0.8335, 0.4991, 0.5541], ["Ga", 0.0001, 0.8351, 0.5545], ["Ga", 0.0004, 0.3329, 0.5552], ["N", 0.0, 0.5, 0.5407], ["N", 0.1667, 0.8333, 0.5407], ["N", 0.0, 0.0, 0.5407], ["N", 0.1667, 0.3333, 0.5407], ["N", 0.3333, 0.6667, 0.5407], ["N", 0.3333, 0.1667, 0.5407], ["N", 0.5, 0.5, 0.5407], ["N", 0.6667, 0.8333, 0.5407], ["N", 0.5, 0.0, 0.5407], ["N", 0.6667, 0.3333, 0.5407], ["N", 0.8333, 0.6667, 0.5407], ["N", 0.8333, 0.1667, 0.5407], ["Ga", 0.0, 0.5, 0.4981], ["Ga", 0.1667, 0.8333, 0.4981], ["Ga", 0.0, 0.0, 0.4981], ["Ga", 0.1667, 0.3333, 0.4981], ["Ga", 0.3333, 0.6667, 0.4981], ["Ga", 0.3333, 0.1667, 0.4981], ["Ga", 0.5, 0.5, 0.4981], ["Ga", 0.6667, 0.8333, 0.4981], ["Ga", 0.5, 0.0, 0.4981], ["Ga", 0.6667, 0.3333, 0.4981], ["Ga", 0.8333, 0.6667, 0.4981], ["Ga", 0.8333, 0.1667, 0.4981], ["N", 0.1667, 0.6667, 0.4841], ["N", 0.3333, 1.0, 0.4841], ["N", 0.1667, 0.1667, 0.4841], ["N", 0.3333, 0.5, 0.4841], ["N", 0.5, 0.8333, 0.4841], ["N", 0.5, 0.3333, 0.4841], ["N", 0.6667, 0.6667, 0.4841], ["N", 0.8333, 1.0, 0.4841], ["N", 0.6667, 0.1667, 0.4841], ["N", 0.8333, 0.5, 0.4841], ["N", 0.0, 0.8333, 0.4841], ["N", 1.0, 0.3333, 0.4841], ["Ga", 0.1667, 0.6667, 0.4415], ["Ga", 0.3333, 1.0, 0.4415], ["Ga", 0.1667, 0.1667, 0.4415], ["Ga", 0.3333, 0.5, 0.4415], ["Ga", 0.5, 0.8333, 0.4415], ["Ga", 0.5, 0.3333, 0.4415], ["Ga", 0.6667, 0.6667, 0.4415], ["Ga", 0.8333, 1.0, 0.4415], ["Ga", 0.6667, 0.1667, 0.4415], ["Ga", 0.8333, 0.5, 0.4415], ["Ga", 0.0, 0.8333, 0.4415], ["Ga", 1.0, 0.3333, 0.4415], ["N", 0.0, 0.5, 0.4276], ["N", 0.1667, 0.8333, 0.4276], ["N", 0.0, 0.0, 0.4276], ["N", 0.1667, 0.3333, 0.4276], ["N", 0.3333, 0.6667, 0.4276], ["N", 0.3333, 0.1667, 0.4276], ["N", 0.5, 0.5, 0.4276], ["N", 0.6667, 0.8333, 0.4276], ["N", 0.5, 0.0, 0.4276], ["N", 0.6667, 0.3333, 0.4276], ["N", 0.8333, 0.6667, 0.4276], ["N", 0.8333, 0.1667, 0.4276], ["Ga", 0.0, 0.5, 0.3849], ["Ga", 0.1667, 0.8333, 0.3849], ["Ga", 0.0, 0.0, 0.3849], ["Ga", 0.1667, 0.3333, 0.3849], ["Ga", 0.3333, 0.6667, 0.3849], ["Ga", 0.3333, 0.1667, 0.3849], ["Ga", 0.5, 0.5, 0.3849], ["Ga", 0.6667, 0.8333, 0.3849], ["Ga", 0.5, 0.0, 0.3849], ["Ga", 0.6667, 0.3333, 0.3849], ["Ga", 0.8333, 0.6667, 0.3849], ["Ga", 0.8333, 0.1667, 0.3849], ["N", 0.1667, 0.6667, 0.371], ["N", 0.3333, 1.0, 0.371], ["N", 0.1667, 0.1667, 0.371], ["N", 0.3333, 0.5, 0.371], ["N", 0.5, 0.8333, 0.371], ["N", 0.5, 0.3333, 0.371], ["N", 0.6667, 0.6667, 0.371], ["N", 0.8333, 1.0, 0.371], ["N", 0.6667, 0.1667, 0.371], ["N", 0.8333, 0.5, 0.371], ["N", 0.0, 0.8333, 0.371], ["N", 1.0, 0.3333, 0.371], ["H", 0.3333, 1.0, 0.3488], ["H", 0.1667, 0.1667, 0.3488], ["H", 0.3333, 0.5, 0.3488], ["H", 0.5, 0.8333, 0.3488], ["H", 0.6667, 0.6667, 0.3488], ["H", 0.6667, 0.1667, 0.3488], ["H", 0.8333, 0.5, 0.3488], ["H", 0.0, 0.8333, 0.3488], ["H", 1.0, 0.3333, 0.3488], ["Ga", 0.0014, 0.502, 0.0006], ["Ga", 0.165, 0.8363, 0.9972], ["Ga", 0.009, 0.005, 0.0019], ["Ga", 0.1626, 0.3325, 0.002], ["Ga", 0.3329, 0.6708, 0.9978], ["Ga", 0.3343, 0.1719, 0.9985], ["Ga", 0.5032, 0.506, 0.0065], ["Ga", 0.6798, 0.8638, 0.9981], ["Ga", 0.4971, 0.0047, 0.9953], ["Ga", 0.6699, 0.3358, 0.0015], ["Ga", 0.8374, 0.6682, 0.996], ["Ga", 0.8241, 0.152, 0.0003], ["N", 0.1691, 0.6707, 0.0134], ["N", 0.3321, 0.0033, 0.0125], ["N", 0.1737, 0.1742, 0.0154], ["N", 0.3337, 0.5048, 0.0135], ["N", 0.5011, 0.8385, 0.011], ["N", 0.5026, 0.3384, 0.0146], ["N", 0.6709, 0.6797, 0.0098], ["N", 0.8443, 0.0025, 0.0172], ["N", 0.6629, 0.1639, 0.0136], ["N", 0.8356, 0.5047, 0.014], ["N", 0.9994, 0.8312, 0.0136], ["N", 0.9914, 0.3281, 0.0135], ["Ga", 0.1672, 0.6682, 0.0559], ["Ga", 0.3332, 0.9999, 0.0552], ["Ga", 0.1679, 0.1671, 0.0571], ["Ga", 0.3321, 0.5011, 0.0571], ["Ga", 0.5001, 0.8347, 0.0551], ["Ga", 0.4996, 0.3318, 0.0573], ["Ga", 0.6706, 0.6712, 0.0559], ["Ga", 0.8349, 0.0004, 0.0581], ["Ga", 0.6655, 0.1651, 0.0561], ["Ga", 0.8341, 0.5013, 0.0563], ["Ga", 0.0005, 0.8326, 0.0558], ["Ga", 0.9976, 0.332, 0.0564], ["N", 0.0, 0.5, 0.0705], ["N", 0.1667, 0.8333, 0.0705], ["N", 0.0, 0.0, 0.0705], ["N", 0.1667, 0.3333, 0.0705], ["N", 0.3333, 0.6667, 0.0705], ["N", 0.3333, 0.1667, 0.0705], ["N", 0.5, 0.5, 0.0705], ["N", 0.6667, 0.8333, 0.0705], ["N", 0.5, 0.0, 0.0705], ["N", 0.6667, 0.3333, 0.0705], ["N", 0.8333, 0.6667, 0.0705], ["N", 0.8333, 0.1667, 0.0705], ["Ga", 0.0, 0.5, 0.1132], ["Ga", 0.1667, 0.8333, 0.1132], ["Ga", 0.0, 0.0, 0.1132], ["Ga", 0.1667, 0.3333, 0.1132], ["Ga", 0.3333, 0.6667, 0.1132], ["Ga", 0.3333, 0.1667, 0.1132], ["Ga", 0.5, 0.5, 0.1132], ["Ga", 0.6667, 0.8333, 0.1132], ["Ga", 0.5, 0.0, 0.1132], ["Ga", 0.6667, 0.3333, 0.1132], ["Ga", 0.8333, 0.6667, 0.1132], ["Ga", 0.8333, 0.1667, 0.1132], ["N", 0.1667, 0.6667, 0.1271], ["N", 0.3333, 1.0, 0.1271], ["N", 0.1667, 0.1667, 0.1271], ["N", 0.3333, 0.5, 0.1271], ["N", 0.5, 0.8333, 0.1271], ["N", 0.5, 0.3333, 0.1271], ["N", 0.6667, 0.6667, 0.1271], ["N", 0.8333, 1.0, 0.1271], ["N", 0.6667, 0.1667, 0.1271], ["N", 0.8333, 0.5, 0.1271], ["N", 0.0, 0.8333, 0.1271], ["N", 1.0, 0.3333, 0.1271], ["Ga", 0.1667, 0.6667, 0.1697], ["Ga", 0.3333, 1.0, 0.1697], ["Ga", 0.1667, 0.1667, 0.1697], ["Ga", 0.3333, 0.5, 0.1697], ["Ga", 0.5, 0.8333, 0.1697], ["Ga", 0.5, 0.3333, 0.1697], ["Ga", 0.6667, 0.6667, 0.1697], ["Ga", 0.8333, 1.0, 0.1697], ["Ga", 0.6667, 0.1667, 0.1697], ["Ga", 0.8333, 0.5, 0.1697], ["Ga", 0.0, 0.8333, 0.1697], ["Ga", 1.0, 0.3333, 0.1697], ["N", 0.0, 0.5, 0.1837], ["N", 0.1667, 0.8333, 0.1837], ["N", 0.0, 0.0, 0.1837], ["N", 0.1667, 0.3333, 0.1837], ["N", 0.3333, 0.6667, 0.1837], ["N", 0.3333, 0.1667, 0.1837], ["N", 0.5, 0.5, 0.1837], ["N", 0.6667, 0.8333, 0.1837], ["N", 0.5, 0.0, 0.1837], ["N", 0.6667, 0.3333, 0.1837], ["N", 0.8333, 0.6667, 0.1837], ["N", 0.8333, 0.1667, 0.1837], ["Ga", 0.0, 0.5, 0.2263], ["Ga", 0.1667, 0.8333, 0.2263], ["Ga", 0.0, 0.0, 0.2263], ["Ga", 0.1667, 0.3333, 0.2263], ["Ga", 0.3333, 0.6667, 0.2263], ["Ga", 0.3333, 0.1667, 0.2263], ["Ga", 0.5, 0.5, 0.2263], ["Ga", 0.6667, 0.8333, 0.2263], ["Ga", 0.5, 0.0, 0.2263], ["Ga", 0.6667, 0.3333, 0.2263], ["Ga", 0.8333, 0.6667, 0.2263], ["Ga", 0.8333, 0.1667, 0.2263], ["N", 0.1667, 0.6667, 0.2403], ["N", 0.3333, 1.0, 0.2403], ["N", 0.1667, 0.1667, 0.2403], ["N", 0.3333, 0.5, 0.2403], ["N", 0.5, 0.8333, 0.2403], ["N", 0.5, 0.3333, 0.2403], ["N", 0.6667, 0.6667, 0.2403], ["N", 0.8333, 1.0, 0.2403], ["N", 0.6667, 0.1667, 0.2403], ["N", 0.8333, 0.5, 0.2403], ["N", 0.0, 0.8333, 0.2403], ["N", 1.0, 0.3333, 0.2403], ["H", 0.3333, 1.0, 0.2625], ["H", 0.1667, 0.1667, 0.2625], ["H", 0.3333, 0.5, 0.2625], ["H", 0.5, 0.8333, 0.2625], ["H", 0.6667, 0.6667, 0.2625], ["H", 0.6667, 0.1667, 0.2625], ["H", 0.8333, 0.5, 0.2625], ["H", 0.0, 0.8333, 0.2625], ["H", 1.0, 0.3333, 0.2625], ["O", 0.3286, 0.2046, 0.8943], ["O", 0.3092, 0.6584, 0.9569], ["O", 0.1852, 0.6249, 0.9051], ["Ho", 0.4919, 0.3434, 0.8054], ["Ta", 0.5068, 0.7938, 0.6768], ["Ta", 0.995, 0.6766, 0.6761], ["O", 0.2099, 0.4905, 0.7238], ["O", 0.6817, 0.253, 0.7059], ["Ho", 0.3015, 0.8371, 0.9277], ["Ho", 0.9854, 0.8612, 0.9322], ["Ta", 0.8263, 0.3291, 0.678], ["O", 0.3376, 0.344, 0.8335], ["O", 0.0151, 0.5018, 0.9604], ["O", 0.1534, 0.8362, 0.9569], ["O", 0.1535, 0.8359, 0.6505], ["O", 0.8886, 0.5628, 0.883], ["O", 0.8258, 0.8259, 0.8401], ["O", 0.1706, 0.3189, 0.6526], ["O", 0.8913, 0.4593, 0.764], ["Ho", 0.6319, 0.8627, 0.7572], ["Ho", 0.0033, 0.7918, 0.8585], ["O", 0.1591, 0.9, 0.8951], ["O", 0.9841, 0.2332, 0.7713], ["Ho", 0.7001, 0.6727, 0.679], ["Ho", 0.0158, 0.4645, 0.872], ["Ho", 0.238, 0.6748, 0.7449], ["O", 0.6723, 0.8483, 0.7016], ["O", 0.6246, 0.7705, 0.8021], ["O", 0.0865, 0.6482, 0.8382], ["O", 0.7437, 0.0208, 0.9676], ["O", 0.399, 0.7034, 0.8477], ["O", 0.1142, 0.0924, 0.7821], ["Ho", 0.1882, 0.3401, 0.8], ["Ho", 0.833, 0.4622, 0.932], ["Ho", 0.3479, 0.4807, 0.8677], ["O", 0.9838, 0.0109, 0.6541], ["O", 0.043, 0.0842, 0.7174], ["O", 0.6575, 0.2648, 0.7956], ["Ho", 0.4144, 0.4911, 0.7331], ["Ho", 0.6346, 0.8423, 0.8519], ["O", 0.7101, 0.0069, 0.8836], ["O", 0.0357, 0.0255, 0.9632], ["O", 0.4676, 0.0035, 0.9555], ["O", 0.447, 0.6133, 0.6878], ["O", 0.845, 0.3344, 0.8434], ["Ta", 0.3141, 0.9096, 0.6788], ["O", 0.7046, 0.5602, 0.7815], ["O", 0.1573, 0.3476, 0.9622], ["O", 0.4341, 0.0192, 0.8934], ["Ho", 0.6609, 0.162, 0.8662], ["O", 0.252, 0.4174, 0.9102], ["O", 0.5889, 0.0343, 0.7657], ["O", 0.0963, 0.765, 0.754], ["O", 0.9263, 0.7613, 0.7005], ["Ta", 0.2541, 0.6691, 0.8221], ["O", 0.5595, 0.4957, 0.651], ["Ho", 0.8696, 0.6226, 0.743], ["O", 0.3331, 0.689, 0.6508], ["O", 0.6238, 0.4339, 0.9066], ["O", 0.4264, 0.8656, 0.7047], ["Ta", 0.976, 0.0702, 0.7554], ["Ta", 0.3148, 0.0625, 0.871], ["O", 0.1707, 0.4613, 0.8409], ["O", 0.6384, 0.5263, 0.714], ["Ho", 0.1856, 0.2055, 0.9318], ["O", 0.3802, 0.1115, 0.788], ["O", 0.3292, 0.8476, 0.8018], ["O", 0.6952, 0.3377, 0.6504], ["Ta", 0.7069, 0.5756, 0.88], ["Ta", 0.1604, 0.4912, 0.9355], ["O", 0.8054, 0.0534, 0.7362], ["O", 0.9902, 0.0624, 0.9109], ["O", 0.3603, 0.1614, 0.6506], ["O", 0.5687, 0.6286, 0.8736], ["Ho", 0.1662, 0.9218, 0.7895], ["O", 0.3481, 0.3224, 0.7014], ["O", 0.2984, 0.0344, 0.7006], ["O", 0.8364, 0.7533, 0.8946], ["O", 0.4435, 0.6948, 0.7478], ["O", 0.9838, 0.357, 0.9147], ["O", 0.8947, 0.5129, 0.7001], ["O", 0.6504, 0.8255, 0.6482], ["O", 0.8155, 0.1745, 0.6525], ["Ho", 0.1927, 0.4904, 0.6789], ["O", 0.3696, 0.3867, 0.7749], ["O", 0.3497, 0.204, 0.9591], ["O", 0.4766, 0.9647, 0.6529], ["O", 0.1842, 0.9734, 0.8392], ["Ho", 0.8602, 0.0534, 0.6869], ["O", 0.0001, 0.4995, 0.6529], ["Ta", 0.5196, 0.0697, 0.8], ["Ho", 0.8279, 0.11, 0.9221], ["Ho", 0.5284, 0.3269, 0.6834], ["O", 0.672, 0.3353, 0.9622], ["O", 0.2161, 0.5607, 0.7883], ["Ho", 0.5118, 0.1998, 0.9316], ["O", 0.4714, 0.1584, 0.8431], ["O", 0.8603, 0.6626, 0.6479], ["O", 0.1723, 0.7186, 0.695], ["O", 0.9557, 0.7399, 0.8064], ["O", 0.7139, 0.2402, 0.9106], ["O", 0.9412, 0.2831, 0.7004], ["O", 0.5985, 0.0052, 0.8288], ["Ho", 0.8496, 0.4777, 0.8104], ["Ho", 0.7934, 0.2436, 0.7497], ["O", 0.8484, 0.8652, 0.7679], ["Ta", 0.7751, 0.7331, 0.8032], ["Ho", 0.1913, 0.1484, 0.6787], ["O", 0.7027, 0.5325, 0.8371], ["O", 0.8459, 0.6604, 0.956]]}, "structure_after_r2scan": {"lattice_angstrom": [[9.567, 5.524, 0.0], [-9.567, 5.524, 0.0], [0.0, 0.0, 45.901]], "sites_fractional": [["Ga", 0.9998, 0.495, 0.6117], ["Ga", 0.1645, 0.8315, 0.6099], ["Ga", 0.9974, 0.9981, 0.6138], ["Ga", 0.1683, 0.3263, 0.6133], ["Ga", 0.3339, 0.6651, 0.611], ["Ga", 0.3388, 0.1649, 0.6111], ["Ga", 0.5071, 0.4951, 0.6137], ["Ga", 0.6663, 0.8299, 0.6087], ["Ga", 0.4979, 0.9936, 0.6123], ["Ga", 0.6675, 0.331, 0.6112], ["Ga", 0.8352, 0.6623, 0.6091], ["Ga", 0.8305, 0.1628, 0.6123], ["N", 0.1649, 0.6631, 0.5977], ["N", 0.3337, 0.9947, 0.5974], ["N", 0.1675, 0.1612, 0.5981], ["N", 0.3371, 0.497, 0.5994], ["N", 0.4989, 0.8304, 0.5967], ["N", 0.503, 0.3309, 0.5967], ["N", 0.6686, 0.6634, 0.5969], ["N", 0.8335, 0.9994, 0.5976], ["N", 0.6633, 0.1607, 0.598], ["N", 0.8354, 0.4952, 0.5967], ["N", 0.9998, 0.8341, 0.5973], ["N", 0.0009, 0.329, 0.5985], ["Ga", 0.1662, 0.6659, 0.5548], ["Ga", 0.334, 0.9998, 0.5548], ["Ga", 0.1666, 0.1658, 0.5555], ["Ga", 0.3342, 0.499, 0.5559], ["Ga", 0.4995, 0.8334, 0.5545], ["Ga", 0.5005, 0.3334, 0.5548], ["Ga", 0.6662, 0.6654, 0.5546], ["Ga", 0.8343, 0.0007, 0.555], ["Ga", 0.666, 0.1656, 0.5552], ["Ga", 0.8336, 0.4989, 0.5545], ["Ga", 0.0001, 0.8346, 0.5548], ["Ga", 0.0004, 0.3326, 0.5555], ["N", 0.0, 0.5, 0.5407], ["N", 0.1667, 0.8333, 0.5407], ["N", 0.0, 0.0, 0.5407], ["N", 0.1667, 0.3333, 0.5407], ["N", 0.3333, 0.6667, 0.5407], ["N", 0.3333, 0.1667, 0.5407], ["N", 0.5, 0.5, 0.5407], ["N", 0.6667, 0.8333, 0.5407], ["N", 0.5, 0.0, 0.5407], ["N", 0.6667, 0.3333, 0.5407], ["N", 0.8333, 0.6667, 0.5407], ["N", 0.8333, 0.1667, 0.5407], ["Ga", 0.0, 0.5, 0.4981], ["Ga", 0.1667, 0.8333, 0.4981], ["Ga", 0.0, 0.0, 0.4981], ["Ga", 0.1667, 0.3333, 0.4981], ["Ga", 0.3333, 0.6667, 0.4981], ["Ga", 0.3333, 0.1667, 0.4981], ["Ga", 0.5, 0.5, 0.4981], ["Ga", 0.6667, 0.8333, 0.4981], ["Ga", 0.5, 0.0, 0.4981], ["Ga", 0.6667, 0.3333, 0.4981], ["Ga", 0.8333, 0.6667, 0.4981], ["Ga", 0.8333, 0.1667, 0.4981], ["N", 0.1667, 0.6667, 0.4841], ["N", 0.3333, 1.0, 0.4841], ["N", 0.1667, 0.1667, 0.4841], ["N", 0.3333, 0.5, 0.4841], ["N", 0.5, 0.8333, 0.4841], ["N", 0.5, 0.3333, 0.4841], ["N", 0.6667, 0.6667, 0.4841], ["N", 0.8333, 1.0, 0.4841], ["N", 0.6667, 0.1667, 0.4841], ["N", 0.8333, 0.5, 0.4841], ["N", 0.0, 0.8333, 0.4841], ["N", 1.0, 0.3333, 0.4841], ["Ga", 0.1667, 0.6667, 0.4415], ["Ga", 0.3333, 1.0, 0.4415], ["Ga", 0.1667, 0.1667, 0.4415], ["Ga", 0.3333, 0.5, 0.4415], ["Ga", 0.5, 0.8333, 0.4415], ["Ga", 0.5, 0.3333, 0.4415], ["Ga", 0.6667, 0.6667, 0.4415], ["Ga", 0.8333, 1.0, 0.4415], ["Ga", 0.6667, 0.1667, 0.4415], ["Ga", 0.8333, 0.5, 0.4415], ["Ga", 0.0, 0.8333, 0.4415], ["Ga", 1.0, 0.3333, 0.4415], ["N", 0.0, 0.5, 0.4276], ["N", 0.1667, 0.8333, 0.4276], ["N", 0.0, 0.0, 0.4276], ["N", 0.1667, 0.3333, 0.4276], ["N", 0.3333, 0.6667, 0.4276], ["N", 0.3333, 0.1667, 0.4276], ["N", 0.5, 0.5, 0.4276], ["N", 0.6667, 0.8333, 0.4276], ["N", 0.5, 0.0, 0.4276], ["N", 0.6667, 0.3333, 0.4276], ["N", 0.8333, 0.6667, 0.4276], ["N", 0.8333, 0.1667, 0.4276], ["Ga", 0.0, 0.5, 0.3849], ["Ga", 0.1667, 0.8333, 0.3849], ["Ga", 0.0, 0.0, 0.3849], ["Ga", 0.1667, 0.3333, 0.3849], ["Ga", 0.3333, 0.6667, 0.3849], ["Ga", 0.3333, 0.1667, 0.3849], ["Ga", 0.5, 0.5, 0.3849], ["Ga", 0.6667, 0.8333, 0.3849], ["Ga", 0.5, 0.0, 0.3849], ["Ga", 0.6667, 0.3333, 0.3849], ["Ga", 0.8333, 0.6667, 0.3849], ["Ga", 0.8333, 0.1667, 0.3849], ["N", 0.1667, 0.6667, 0.371], ["N", 0.3333, 1.0, 0.371], ["N", 0.1667, 0.1667, 0.371], ["N", 0.3333, 0.5, 0.371], ["N", 0.5, 0.8333, 0.371], ["N", 0.5, 0.3333, 0.371], ["N", 0.6667, 0.6667, 0.371], ["N", 0.8333, 1.0, 0.371], ["N", 0.6667, 0.1667, 0.371], ["N", 0.8333, 0.5, 0.371], ["N", 0.0, 0.8333, 0.371], ["N", 1.0, 0.3333, 0.371], ["H", 0.3333, 1.0, 0.3488], ["H", 0.1667, 0.1667, 0.3488], ["H", 0.3333, 0.5, 0.3488], ["H", 0.5, 0.8333, 0.3488], ["H", 0.6667, 0.6667, 0.3488], ["H", 0.6667, 0.1667, 0.3488], ["H", 0.8333, 0.5, 0.3488], ["H", 0.0, 0.8333, 0.3488], ["H", 1.0, 0.3333, 0.3488], ["Ga", 0.9976, 0.5013, 0.0007], ["Ga", 0.1631, 0.837, 0.9979], ["Ga", 0.0075, 0.0061, 0.002], ["Ga", 0.1612, 0.3337, 0.0012], ["Ga", 0.3297, 0.6709, 0.9971], ["Ga", 0.3316, 0.1726, 0.9976], ["Ga", 0.5012, 0.5057, 0.006], ["Ga", 0.6774, 0.8625, 0.9984], ["Ga", 0.4948, 0.0052, 0.9953], ["Ga", 0.6688, 0.3376, 0.0008], ["Ga", 0.8361, 0.6691, 0.9973], ["Ga", 0.8228, 0.1521, 0.0], ["N", 0.1666, 0.6703, 0.0133], ["N", 0.3305, 0.0048, 0.0125], ["N", 0.1728, 0.1761, 0.0152], ["N", 0.3322, 0.5057, 0.013], ["N", 0.4984, 0.8382, 0.0109], ["N", 0.5009, 0.3382, 0.0142], ["N", 0.6685, 0.6793, 0.0106], ["N", 0.8422, 0.0029, 0.0172], ["N", 0.6619, 0.1654, 0.0131], ["N", 0.8332, 0.5042, 0.0144], ["N", 0.9987, 0.8332, 0.0142], ["N", 0.9905, 0.3284, 0.0134], ["Ga", 0.1668, 0.6681, 0.0558], ["Ga", 0.3329, 0.0004, 0.0551], ["Ga", 0.168, 0.1676, 0.0568], ["Ga", 0.3317, 0.5011, 0.0567], ["Ga", 0.4995, 0.8345, 0.0549], ["Ga", 0.4994, 0.3317, 0.0569], ["Ga", 0.67, 0.6711, 0.0558], ["Ga", 0.8349, 0.0005, 0.058], ["Ga", 0.6654, 0.1655, 0.0558], ["Ga", 0.8336, 0.5009, 0.0564], ["Ga", 0.0004, 0.833, 0.0561], ["Ga", 0.9975, 0.3318, 0.0562], ["N", 0.0, 0.5, 0.0705], ["N", 0.1667, 0.8333, 0.0705], ["N", 0.0, 0.0, 0.0705], ["N", 0.1667, 0.3333, 0.0705], ["N", 0.3333, 0.6667, 0.0705], ["N", 0.3333, 0.1667, 0.0705], ["N", 0.5, 0.5, 0.0705], ["N", 0.6667, 0.8333, 0.0705], ["N", 0.5, 0.0, 0.0705], ["N", 0.6667, 0.3333, 0.0705], ["N", 0.8333, 0.6667, 0.0705], ["N", 0.8333, 0.1667, 0.0705], ["Ga", 0.0, 0.5, 0.1132], ["Ga", 0.1667, 0.8333, 0.1132], ["Ga", 0.0, 0.0, 0.1132], ["Ga", 0.1667, 0.3333, 0.1132], ["Ga", 0.3333, 0.6667, 0.1132], ["Ga", 0.3333, 0.1667, 0.1132], ["Ga", 0.5, 0.5, 0.1132], ["Ga", 0.6667, 0.8333, 0.1132], ["Ga", 0.5, 0.0, 0.1132], ["Ga", 0.6667, 0.3333, 0.1132], ["Ga", 0.8333, 0.6667, 0.1132], ["Ga", 0.8333, 0.1667, 0.1132], ["N", 0.1667, 0.6667, 0.1271], ["N", 0.3333, 1.0, 0.1271], ["N", 0.1667, 0.1667, 0.1271], ["N", 0.3333, 0.5, 0.1271], ["N", 0.5, 0.8333, 0.1271], ["N", 0.5, 0.3333, 0.1271], ["N", 0.6667, 0.6667, 0.1271], ["N", 0.8333, 1.0, 0.1271], ["N", 0.6667, 0.1667, 0.1271], ["N", 0.8333, 0.5, 0.1271], ["N", 0.0, 0.8333, 0.1271], ["N", 1.0, 0.3333, 0.1271], ["Ga", 0.1667, 0.6667, 0.1697], ["Ga", 0.3333, 1.0, 0.1697], ["Ga", 0.1667, 0.1667, 0.1697], ["Ga", 0.3333, 0.5, 0.1697], ["Ga", 0.5, 0.8333, 0.1697], ["Ga", 0.5, 0.3333, 0.1697], ["Ga", 0.6667, 0.6667, 0.1697], ["Ga", 0.8333, 1.0, 0.1697], ["Ga", 0.6667, 0.1667, 0.1697], ["Ga", 0.8333, 0.5, 0.1697], ["Ga", 0.0, 0.8333, 0.1697], ["Ga", 1.0, 0.3333, 0.1697], ["N", 0.0, 0.5, 0.1837], ["N", 0.1667, 0.8333, 0.1837], ["N", 0.0, 0.0, 0.1837], ["N", 0.1667, 0.3333, 0.1837], ["N", 0.3333, 0.6667, 0.1837], ["N", 0.3333, 0.1667, 0.1837], ["N", 0.5, 0.5, 0.1837], ["N", 0.6667, 0.8333, 0.1837], ["N", 0.5, 0.0, 0.1837], ["N", 0.6667, 0.3333, 0.1837], ["N", 0.8333, 0.6667, 0.1837], ["N", 0.8333, 0.1667, 0.1837], ["Ga", 0.0, 0.5, 0.2263], ["Ga", 0.1667, 0.8333, 0.2263], ["Ga", 0.0, 0.0, 0.2263], ["Ga", 0.1667, 0.3333, 0.2263], ["Ga", 0.3333, 0.6667, 0.2263], ["Ga", 0.3333, 0.1667, 0.2263], ["Ga", 0.5, 0.5, 0.2263], ["Ga", 0.6667, 0.8333, 0.2263], ["Ga", 0.5, 0.0, 0.2263], ["Ga", 0.6667, 0.3333, 0.2263], ["Ga", 0.8333, 0.6667, 0.2263], ["Ga", 0.8333, 0.1667, 0.2263], ["N", 0.1667, 0.6667, 0.2403], ["N", 0.3333, 1.0, 0.2403], ["N", 0.1667, 0.1667, 0.2403], ["N", 0.3333, 0.5, 0.2403], ["N", 0.5, 0.8333, 0.2403], ["N", 0.5, 0.3333, 0.2403], ["N", 0.6667, 0.6667, 0.2403], ["N", 0.8333, 1.0, 0.2403], ["N", 0.6667, 0.1667, 0.2403], ["N", 0.8333, 0.5, 0.2403], ["N", 0.0, 0.8333, 0.2403], ["N", 1.0, 0.3333, 0.2403], ["H", 0.3333, 1.0, 0.2625], ["H", 0.1667, 0.1667, 0.2625], ["H", 0.3333, 0.5, 0.2625], ["H", 0.5, 0.8333, 0.2625], ["H", 0.6667, 0.6667, 0.2625], ["H", 0.6667, 0.1667, 0.2625], ["H", 0.8333, 0.5, 0.2625], ["H", 0.0, 0.8333, 0.2625], ["H", 1.0, 0.3333, 0.2625], ["O", 0.3111, 0.2156, 0.893], ["O", 0.298, 0.6581, 0.9564], ["O", 0.1485, 0.626, 0.907], ["Ho", 0.4671, 0.3046, 0.8052], ["Ta", 0.5079, 0.7834, 0.6773], ["Ta", 0.9942, 0.6649, 0.6771], ["O", 0.2149, 0.4859, 0.7246], ["O", 0.6824, 0.2417, 0.706], ["Ho", 0.2911, 0.8402, 0.9276], ["Ho", 0.9827, 0.8589, 0.9332], ["Ta", 0.8249, 0.318, 0.6782], ["O", 0.3128, 0.3043, 0.8328], ["O", 0.9993, 0.4948, 0.9607], ["O", 0.1479, 0.8375, 0.9578], ["O", 0.154, 0.827, 0.6515], ["O", 0.8684, 0.5332, 0.8624], ["O", 0.8015, 0.7594, 0.8487], ["O", 0.1706, 0.313, 0.6532], ["O", 0.8802, 0.4322, 0.7675], ["Ho", 0.6492, 0.8496, 0.757], ["Ho", 0.0124, 0.7691, 0.8603], ["O", 0.1511, 0.9038, 0.8974], ["O", 0.9846, 0.2066, 0.7714], ["Ho", 0.6987, 0.6605, 0.68], ["Ho", 0.0158, 0.4491, 0.87], ["Ho", 0.2523, 0.6704, 0.7464], ["O", 0.6734, 0.8348, 0.702], ["O", 0.658, 0.7863, 0.8045], ["O", 0.1214, 0.6588, 0.8415], ["O", 0.7413, 0.0205, 0.9677], ["O", 0.4089, 0.6762, 0.8454], ["O", 0.1234, 0.0732, 0.7806], ["Ho", 0.1802, 0.3242, 0.7987], ["Ho", 0.826, 0.4703, 0.9309], ["Ho", 0.3433, 0.4471, 0.8673], ["O", 0.9865, 0.0047, 0.6538], ["O", 0.0453, 0.064, 0.7154], ["O", 0.6404, 0.2396, 0.8009], ["Ho", 0.4165, 0.4793, 0.7336], ["Ho", 0.6312, 0.823, 0.8533], ["O", 0.691, 0.9858, 0.8854], ["O", 0.0356, 0.0281, 0.9635], ["O", 0.4606, 0.005, 0.9559], ["O", 0.4456, 0.6029, 0.6887], ["O", 0.8436, 0.2966, 0.8444], ["Ta", 0.3147, 0.899, 0.6795], ["O", 0.7077, 0.555, 0.7775], ["O", 0.1531, 0.3512, 0.9614], ["O", 0.4209, 0.024, 0.8953], ["Ho", 0.6472, 0.1448, 0.867], ["O", 0.2307, 0.4196, 0.9077], ["O", 0.6119, 0.0253, 0.7665], ["O", 0.0959, 0.7422, 0.7565], ["O", 0.9207, 0.7419, 0.7023], ["Ta", 0.2632, 0.651, 0.8212], ["O", 0.559, 0.4882, 0.6513], ["Ho", 0.8761, 0.6044, 0.7447], ["O", 0.3325, 0.6793, 0.6516], ["O", 0.6264, 0.4155, 0.9015], ["O", 0.4268, 0.8524, 0.7056], ["Ta", 0.9827, 0.0455, 0.7541], ["Ta", 0.3055, 0.0689, 0.8713], ["O", 0.1722, 0.4462, 0.8408], ["O", 0.6301, 0.5084, 0.7132], ["Ho", 0.1735, 0.2049, 0.9313], ["O", 0.3765, 0.0818, 0.7887], ["O", 0.3353, 0.8251, 0.7985], ["O", 0.696, 0.3312, 0.6509], ["Ta", 0.7048, 0.5628, 0.8753], ["Ta", 0.145, 0.492, 0.9349], ["O", 0.8143, 0.037, 0.7348], ["O", 0.9767, 0.0557, 0.9116], ["O", 0.3633, 0.1623, 0.6502], ["O", 0.5615, 0.6108, 0.8772], ["Ho", 0.1622, 0.8992, 0.7909], ["O", 0.3452, 0.3125, 0.7018], ["O", 0.3073, 0.0321, 0.7], ["O", 0.8532, 0.6877, 0.9004], ["O", 0.4543, 0.6831, 0.7506], ["O", 0.9681, 0.3549, 0.9144], ["O", 0.8974, 0.4993, 0.7014], ["O", 0.653, 0.8176, 0.6488], ["O", 0.8174, 0.1652, 0.653], ["Ho", 0.1962, 0.4837, 0.6797], ["O", 0.3636, 0.3714, 0.7749], ["O", 0.3442, 0.2081, 0.9583], ["O", 0.4754, 0.9543, 0.6534], ["O", 0.1827, 0.9601, 0.8401], ["Ho", 0.8623, 0.041, 0.6868], ["O", 0.0015, 0.4925, 0.6537], ["Ta", 0.5194, 0.0415, 0.7987], ["Ho", 0.8144, 0.1045, 0.9221], ["Ho", 0.5264, 0.318, 0.6837], ["O", 0.67, 0.3435, 0.9613], ["O", 0.2097, 0.5388, 0.7876], ["Ho", 0.5091, 0.2001, 0.9313], ["O", 0.4661, 0.1635, 0.847], ["O", 0.8606, 0.6568, 0.6489], ["O", 0.1716, 0.7129, 0.6967], ["O", 0.9516, 0.7277, 0.8095], ["O", 0.7035, 0.2269, 0.9111], ["O", 0.9387, 0.2696, 0.7018], ["O", 0.5756, 0.98, 0.8317], ["Ho", 0.8225, 0.4352, 0.8135], ["Ho", 0.8168, 0.2326, 0.7469], ["O", 0.8583, 0.8505, 0.7664], ["Ta", 0.7653, 0.6954, 0.8062], ["Ho", 0.1937, 0.1425, 0.6779], ["O", 0.6593, 0.5056, 0.8306], ["O", 0.8437, 0.6613, 0.9579]]}, "definitions": "The barrier for holes is the channel's valence edge less the insulator's, and that for electrons is the insulator's conduction edge less the channel's. By our own rule, the glass's valence edge passes over one filled level for every 20 anions, which in oxides usually puts it 0.2 to 0.7 eV under the highest, and with nitrogen can put it further. Its conduction edge passes over up to as many empty levels that are spread over fewer than ten atoms.", "run_times": ["r²SCAN and HSE06 on the channel's crystal in our DFT code (4 atoms): 11 s on 16 vCPUs (Intel Xeon).", "melt, quench and vibrations of the glass with PET-MAD, 6 runs (95 atoms): 1,827 to 1,907 s each on 4 vCPUs (AMD EPYC).", "r²SCAN relaxation of the glass in our DFT code, 6 runs (95 atoms): 103 to 598 s each on 16 vCPUs (AMD EPYC).", "levels of the glass in our DFT code, once with HSE06 and twice with dielectric-dependent PBE0, 6 runs (95 atoms): 207 to 459 s each on 16 vCPUs (AMD EPYC, Intel Xeon).", "melt and quench of the insulator on the channel with PET-MAD, 10 runs (278 atoms): 1,091 to 1,837 s each on 16 vCPUs (AMD EPYC, Intel Xeon).", "r²SCAN relaxation of the stack in our DFT code, 10 runs (368 atoms): 366 to 1,556 s each on 16 vCPUs (AMD EPYC, Intel Xeon)."]}